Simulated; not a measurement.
{"formula": "Ge3N4", "space_group": "Fd-3m", "property": "point defect", "of": {"defect": "As on Ge's site", "site": ["Ge", "16d", 0.5, 0.5, 0.5]}, "method": {"name": "HSE06 supercell at one k-point, with the atoms held where r²SCAN left them after a search in PBEsol, and corrected for its size", "program": "VASP 6.6.1, with our DFT code for the band gap and the permittivities, and pydefect 0.10.1 for the correction", "known_error": "Twenty donors' levels were 0.13 eV from measured ones on average, but the eight deeper than 0.1 eV were 0.3 off and the worst 1.2."}, "notes": ["Only the nearest neighbours are listed, so longer bonds may be left out.", "The remaining notes are on the crystal's structure and ground state.", "The gap in r²SCAN is typically 20 to 30% too narrow, by our tests."], "caution": "Some of these results are doubtful; see the notes after them.", "values": {"host_band_gap_eV": 3.44, "stable_charges": null, "transition_levels": [{"charges": "+1/-1", "above_valence_band_eV": null, "below_conduction_band_eV": null}]}, "structure": {"origin_choice": 2, "cell": {"a": 8.215}, "sites": [["Ge", "8a", 0.125, 0.125, 0.125], ["Ge", "16d", 0.5, 0.5, 0.5], ["N", "32e", 0.2581, 0.2581, 0.2581]], "relaxed_in": "r²SCAN", "starting_structure": "a calculated one from the Materials Project"}, "ground_state": {"method": "r²SCAN", "program": "our DFT code", "energy_above_hull_meV_per_atom": 108, "magnetic_order": "none"}, "notes_on_the_results": {"notes": ["Charges from +1 to −1 were calculated, in a supercell of 84 atoms whose images lie 10.1 Å apart. There, at one mean-value k-point, away from Γ, VASP relaxed eight defect structures with PBEsol, and then, with r²SCAN, the best at each charge that the defect held. A relaxation stops, often at its first step in the second functional, once it is predicted to gain under 4 meV more in the first or 8 meV in the second, and that gain is counted. One that runs out of steps may have up to 50 meV left. The size correction (after Kumagai and Oba) uses a static permittivity of 14.8. Of two sites it is on the one that is lowest at a charge of +1, by 0.34 eV in PBEsol. Its other charges were started only there, and on another site its levels may differ.", "VASP then ran HSE06 on four of the defect's structures and on the perfect cell, with the atoms held. Those are the states that were stable in r²SCAN or might become so, and the hybrid hasn't tested any other charge. The valence-band top is the perfect cell's highest level, moved by r²SCAN's step from its k-point to the true top, and the gap of 3.4 eV is HSE06's by our DFT code.", "As the Fermi level rises through the gap, the defect's charge seems to go from +1 to −1. (+1/−1) isn't settled: at a charge of 0, the study in r²SCAN, with self-interaction taken out, traps its electron, and the hybrid binds it less than that study does, and by under 0.6 eV if at all, on a structure from that study. Whatever that state's energy, the charges +1 and −1 cross 3.29 eV above the valence-band top and 0.15 eV below the conduction-band bottom, so the donor level is at least that deep. The charge of −1 may not be stable at all, since the state at a charge of 0 may lie lower.", "Counting from the valence-band top, the study from r²SCAN's energies, in the same gap, has (+1/0) at 3.08 eV; (0/−1) unsettled at 3.36 eV. That study's energy at a charge of 0 isn't plain r²SCAN's, whose self-interaction tends to spread a carrier. The trapped electron's energy is taken from its orbital, as calculated in the same structure without that carrier. Not all of that study's levels are settled.", "At a charge of +1, it has 6 N at 1.95 Å, where Ge had 6 N at 1.99 Å. At a charge of −1, it has 6 N at 2.09 Å, where Ge had 6 N at 1.99 Å.", "With self-interaction taken out, the study in r²SCAN traps an electron 0.36 eV from the conduction-band bottom, at a charge of 0. Methods can differ by half an eV or more on such a carrier, even on one structure.", "These further numbers aren't settled. A state at a charge of 0 isn't counted, since a carrier is bound less than in r²SCAN with its self-interaction taken out. If it is counted, then by HSE06's own states, at +1, 0 and −1, the metastable (+1/0) lies 0.13 eV below the conduction-band bottom.", "HSE06 often makes so wide a gap too narrow, by a few tenths of an eV or, in the widest, by over 2 eV, so levels may lie further from one edge or both than is given, and one just inside the true gap may be missed.", "The remaining notes are on the crystal's structure and ground state.", "The crystal lies 108 meV per atom above another structure of this formula, one from the Materials Project in space group P31c."]}, "run_times": {"this_property": ["Our DFT code, r²SCAN single point (14 atoms, 4×4×4 k-mesh): 5 s on 4 vCPUs (AMD EPYC).", "Our DFT code, HSE06 single point with band energies (14 atoms, 4×4×4 k-mesh, bands at 1 k-point): 16 s on 16 vCPUs (AMD EPYC).", "Our DFT code, r²SCAN single point with band energies (14 atoms, 5×5×5 k-mesh, bands at 4 k-points): 6 s on 4 vCPUs (AMD EPYC).", "Our DFT code, r²SCAN DFPT Γ-point phonons, permittivity and Born charges with their ground state (14 atoms, 5×5×5 k-mesh, further k-points of its own for the field's response): 42 s on 4 vCPUs (AMD EPYC 9R45).", "pydefect, finite-size charge corrections, 14 runs: 2 to 3 s each on 4 vCPUs (AMD EPYC), summing to 35 s.", "Its runs, timed or not, include those on the perfect crystal, and the semilocal search for the defect's structures."]}}